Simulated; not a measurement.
{"formula": "Y4SbTe3", "space_group": "Pm-3m", "property": "optical response and colour of a metal", "method": {"name": "r²SCAN+rVV10", "program": "dft", "known_error": "In our tests on 21 metals, its reflectance near 633 nm missed the measured one by 4 percentage points in the median, but by 19 to 28 in copper, TiN and AuAl₂, and in an earlier test by 38 in VN."}, "notes": ["The spectrum is that of independent particles, without local fields or spin–orbit coupling. The free electrons' damping isn't calculated, but taken as 0.1 eV. The transitions between bands are smeared by 0.1 eV, and their lifetimes, which would smooth peaks and dips, are left out.", "A reflectance is a flat surface's at normal incidence, and the colour is that of its mirror reflection in daylight. They and ε are means over polarisations. The film is free-standing and has that mean ε, and the sunlight is AM1.5G. The sphere is far smaller than the wavelength, and a value for a range is a mean over photon energy. The dip is the lowest clear local minimum from 390 to 750 nm, and its place is only rough.", "The lowest plasmon is taken as the first energy at which ε₁ rises through zero with an ε₂ under 2, or under 5 if that zero is sharp. The strongest peak of energy loss can lie far higher. Over 8 eV ε₁ often grazes zero, so the plasmon can be many eV wide, and another zero could have counted. Its energy hasn't been tested against measurement."], "values": {"unscreened_plasma_energy_of_free_electrons_eV": 5.01, "lowest_plasmon_eV": 15.99, "interband_onset_eV": null, "reflectance_percent": {"450 nm": 25, "550 nm": 20, "633 nm": 18, "650 nm": 17}, "permittivity_at_633_nm": {"ε1": 2.3, "ε2": 3.5}, "dip_in_reflectance": {"wavelength_nm": 660, "reflectance_percent": 17}, "interband_ε2": {"0.5 eV": 9.5, "0.75 eV": 2.2, "1 eV": 1.6, "1.25 eV": 1.4, "1.5 eV": 1.9, "2 eV": 3.3, "3 eV": 5.2, "5 eV": 8.8}, "colour_CIELAB": {"L*": 52, "a*": -1, "b*": -8, "C*": 8}, "sunlight_absorbed_by_an_opaque_piece_percent": 51, "daylight_through_a_10_nm_film_percent": 66, "absorption_of_a_small_sphere_in_water_um2_per_um3": {"400 to 700 nm": 16, "700 to 1350 nm": 24}, "mean_interband_ε2_from_800_to_2500_nm": 2.4}, "structure": {"cell": {"a": 6.146}, "sites": [["Y", "1a", 0, 0, 0], ["Y", "3c", 0, 0.5, 0.5], ["Sb", "1b", 0.5, 0.5, 0.5], ["Te", "3d", 0.5, 0, 0]], "relaxed_in": "r²SCAN+rVV10", "starting_structure": "a calculated one from the Alexandria database"}, "ground_state": {"method": "r²SCAN+rVV10", "program": "dft", "energy_above_hull_meV_per_atom": 14, "magnetic_order": "none"}, "notes_on_the_results": {"notes": ["The mean ε₁ first rises through zero at 1.73 eV, but with an ε₂ of 2.6 that is too damped to count as a plasmon. With such a loss a zero counts only if its width is under a fifth of its energy, and this one's width is 0.41 eV. The lowest zero that is sharp, or has little loss, is the plasmon at 15.99 eV.", "Up to 8 eV, the mean ε₂ of the transitions between bands has a local peak of 9.6 at 4.6 eV. It is already over 1 at 0.3 eV, the lowest energy that is looked at, so no onset is given. A clear window, in which it stays under 1 just above the plasmon, is looked for only where the plasmon lies under 5 eV.", "Between 0.5 and 5 eV, a small sphere of it in water absorbs with its most prominent peak at 1.53 eV, where its cross-section for each volume is 62 μm² per μm³ and ε is −3.1 + 2.6i. The sphere's plasmon needs ε₁ near −3.5 and a small ε₂."]}, "run_times": {"this_property": ["r²SCAN+rVV10 single point with independent-particle optics (8 atoms, 256 k-points, 84 empty bands, k·p interpolation between the k-points): 11 min on 4 vCPUs (AMD EPYC)."]}}